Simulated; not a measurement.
{"formula": "K3SbSe3", "space_group": "P2_13", "property": "relaxed structure and formation energy", "method": {"name": "r²SCAN+rVV10", "program": "dft"}, "notes": ["A learned potential took the relaxation's first steps, and DFT finished it. No distortion of lower symmetry was looked for, except any that an order of spins or orbitals brings, so the crystal may be unstable against one.", "The values with spin–orbit coupling rest on a further run, with no atom moved. All the others leave it out.", "The hull is built from a list of measured and predicted phases of these elements, in the same method. Most of those were relaxed by a learned potential and then loosely by DFT, which in a few left the potential's cell as it was.", "A label such as K1 counts that element's sites, in the structure's order.", "The formation energy is relative to bcc K, rhombohedral Sb and trigonal Se.", "Our list of phases has no other structure of this formula, so none was compared.", "The gap in r²SCAN+rVV10 is typically 20 to 30% too narrow, by our tests."], "structure": {"cell": {"a": 9.711}, "sites": [["K", "4a", 0.0751, 0.0751, 0.0751], ["K", "4a", 0.3138, 0.3138, 0.3138], ["K", "4a", 0.8203, 0.8203, 0.8203], ["Sb", "4a", 0.5313, 0.5313, 0.5313], ["Se", "12b", 0.0023, 0.2215, 0.3936]], "relaxed_in": "r²SCAN+rVV10", "before_relaxation": {"source": "a measured one from the Crystallography Open Database", "space_group": "P2_13", "cell": {"a": 9.79}, "sites": [["K", "4a", 0.0754, 0.0754, 0.0754], ["K", "4a", 0.3126, 0.3126, 0.3126], ["K", "4a", 0.818, 0.818, 0.818], ["Sb", "4a", 0.53, 0.53, 0.53], ["Se", "12b", 0.0032, 0.2191, 0.3963]]}}, "values": {"formation_energy_eV_per_atom": -1.13, "energy_above_hull_meV_per_atom": 0, "cohesive_energy_eV_per_atom": 3.08, "band_gap_eV": 2.62, "gap_is_direct": false, "least_direct_gap_eV": 2.65, "density_g_per_cm3": 3.45, "volume_Å3_per_atom": 32.71, "magnetic_order": "none", "formation_energy_with_spin_orbit_eV_per_atom": -1.128, "band_gap_with_spin_orbit_eV": 2.53, "least_direct_gap_with_spin_orbit_eV": 2.53, "dimensions_of_bonding": 3, "is_polar": false, "nearest_neighbours_Å": {"Sb–Se": 2.58, "K–Se": 3.24}, "neighbours": {"K1": "6 Se (3 at 3.48 and 3 at 3.53 Å) [KSe₆ octahedron, angles 84 to 106°]", "K2": "6 Se (3 at 3.25 and 3 at 3.40 Å) [KSe₆ octahedron, angles 72 to 106°]", "K3": "6 Se (3 at 3.24 and 3 at 3.41 Å)", "Sb": "3 Se at 2.58 Å [SbSe₃ trigonal pyramid]", "Se": "1 Sb at 2.58 Å and 6 K at 3.24 to 3.53 Å"}, "shortest_distances_of_other_pairs_Å": {"K–Sb": 3.66, "K–K": 3.78}, "lowest_mixture_of_other_formulas": [{"formula": "K3SbSe4", "space_group": "R3c", "share_of_atoms": 0.686, "formation_energy_eV_per_atom": -1.027, "structure_is_from": "the Materials Project"}, {"formula": "K2Se", "space_group": "Fm-3m", "share_of_atoms": 0.257, "formation_energy_eV_per_atom": -1.292, "structure_is_from": "the Materials Project"}, {"formula": "Sb", "share_of_atoms": 0.057}], "energy_above_that_mixture_meV_per_atom": -93}, "measured": ["Measured at an unlisted temperature: a = 9.790 Å (Bronger et al., Zeitschrift für anorganische und allgemeine Chemie 625, 435, 1999; COD 1520906). The relaxed volume is 2.4% smaller. In the measured cell, the relaxed fractional coordinates put every atom within 0.04 Å of its measured place.", "Measured: volume 33.51 Å³/atom (diffraction)."], "notes_on_the_results": {"notes": ["The relaxed crystal is itself among the listed phases, one from the Materials Project, and the Materials Project or the COD lists a sample in its space group.", "No moments survive from a start with parallel spins.", "The band gap is indirect, from a point near k = (0.33, 0, 0) to a point near k = (0.47, 0.45, 0.45). The least direct gap lies at a point near k = (0.39, 0, 0). Here k is in the reciprocal axes of the conventional cell."], "on_the_method": {"known_error": "On compounds with a large volume per atom in our tests, it missed measured formation enthalpies by 0.06 eV per atom and volumes by 1.7% on average. Its competing phases and elements may have used any of our builds. Put on one zero, their energies agreed within 0.13 meV per atom in nine of ten, but about one magnetic run in fifty ended in another state."}}, "run_times": {"relaxation_and_ground_state": ["r²SCAN+rVV10 single point, 2 runs (28 atoms): 13 s (54 k-points) and 18 s (3×3×3 k-mesh, spin-polarised) on 16 vCPUs (AMD EPYC).", "r²SCAN+rVV10 single point (28 atoms, 2×2×2 k-mesh): 16 s on 4 vCPUs (AMD EPYC).", "r²SCAN+rVV10 relaxation (28 atoms, 3×3×3 k-mesh, 5 steps): 24 s on 16 vCPUs (AMD EPYC).", "r²SCAN+rVV10 single point with band energies, 4 runs (28 atoms, 3×3×3 k-mesh): from 22 s (bands at 15 k-points) to 38 s (bands at 22 k-points) on 16 vCPUs (AMD EPYC), summing to 2.0 min.", "r²SCAN+rVV10+SOC single point with band energies, 2 runs (28 atoms, 2×2×2 k-mesh, bands at 11 k-points): 56 to 63 s each on 16 vCPUs (AMD EPYC).", "Together these used 79 vCPU-minutes."]}}